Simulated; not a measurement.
{"series": "the step H in the O vacancy → the vacancy + H on a nearby anion, in a cell of charge +1, at the O vacancy of amorphous Al₂O₃ in a stack of amorphous Al₂O₃ on monolayer WSe₂, by its depth at interface 1, monolayer WSe₂ under amorphous Al₂O₃", "what_changes": "its depth, and with it the local bonds and strain, which differ from site to site", "about": "These values are gathered from the members' own records, and the series may have further members that aren't given here. A pair of members is compared in the methods that have both. The methods disagree on it if two put it in opposite orders, each by more than any stated margin, and it's otherwise too close to tell if one is within that margin. Signs are counted likewise. A percentage is null where the mean size is within the margin. Agreement between methods doesn't show that they're right.", "quantities": [{"quantity": "the barrier from the start, in eV", "methods_and_checks": ["Plane-wave PAW DFT, with waves that fade out about a cutoff of 510 eV and end at 561, the one k-point (¼, ¼, ¼) and 0.01 eV of Gaussian smearing. A learned potential proposed each route, and r²SCAN and HSE06 each relaxed its ends and its elastic band, unless a member's note says otherwise. The other hybrids are single points on HSE06's path, and the other functionals on r²SCAN's. Each member has its own lowest route, so the partner atoms can differ, as well as what the series changes. A route has a start and an end. Each is this route's own local minimum, with the reactants or the products side by side, and their lowest form can lie well under it. In this stack r²SCAN has rVV10 and HSE06 has D3(BJ), and the others have no dispersion. Against 10 measured activation energies of H₂'s reaction with dangling bonds and of the H's loss, with zero-point terms, HSE06 was 0.35 eV off on average (16% of their size). That missed our marks, but beat predicting no change between like cases. The others' mean misses were: HISS 0.36 eV (17%), r²SCAN 0.39 eV (18%). At the Si and Ge of a channel, its barriers counted from H₂ in the gas were on average 0.33 eV too low (21%), and its energies to free an H atom 0.48 eV too high (18%). Some of the measured barriers count from H₂ dissolved in the oxide, which could move that first error by 0.1 eV (6%) either way. Those are all in Si, SiGe, SiC or SiO₂, and no other material's, passivant's or step's energy was checked."], "members": [{"member": "at a depth of 1.7 Å (O147, which was bonded to three Al)", "note": "In HSE06 and r²SCAN an atom over 5 Å away moves by over 0.4 Å between the ends, so the energies may include a change in the stack itself.", "HSE06": 1.48, "HISS": 1.6, "r²SCAN": 1.53}, {"member": "at a depth of 2.1 Å (O201, which was bonded to three Al)", "note": "In HSE06 and r²SCAN an atom over 5 Å away moves by over 0.4 Å between the ends, so the energies may include a change in the stack itself. In r²SCAN the program warned that an end may lie above its minimum, which would make the barrier from it too low. In r²SCAN the end lies under 0.03 eV below the top, and so is hardly a minimum. In r²SCAN the path dips at least 0.07 eV under its start on that side of the top, so the barrier from that dip is higher. In r²SCAN another route's start, with the reactants placed otherwise, lies 0.19 eV under this one's, so the barrier from there is that much higher. The two paths differ in whether Al77–O186 changes, so some of the functionals' spread may come from that.", "HSE06": 2.3, "HISS": 2.59, "r²SCAN": 2.3}, {"member": "at a depth of 3.2 Å (O191, which was bonded to four Al)", "note": "In HSE06 and r²SCAN the program warned that an end may lie above its minimum, which would make the barrier from it too low. In HSE06 and r²SCAN an atom over 5 Å away moves by over 0.4 Å between the ends, so the energies may include a change in the stack itself. In HSE06 and r²SCAN the top still has the end's bonds unstretched. They change between other images, where a top of their own wasn't climbed, and could be higher. In HSE06 the path dips at least 0.07 eV under its end on that side of the top, so the barrier from that dip is higher.", "HSE06": 2.83, "HISS": 3.09, "r²SCAN": 2.96}, {"member": "at a depth of 5.8 Å (O164, which was bonded to four Al)", "note": "The two paths differ in whether Al93–O124 changes, so some of the functionals' spread may come from that.", "HSE06": 2.78, "HISS": 3.01, "r²SCAN": 2.88}], "agreement": {"margin": 0.05, "all methods": {"on_each_member's_sign": {"agree": 4, "disagree": 0}, "on_each_pair's_order": {"agree": 5, "disagree": 0, "too_close_to_tell": 1}}, "HISS against HSE06": {"on_each_member's_sign": {"agree": 4, "disagree": 0}, "on_each_pair's_order": {"agree": 5, "disagree": 0, "too_close_to_tell": 1}, "mean_difference": 0.225, "mean_absolute_difference_as_percent_of_the_mean_size": 9.6, "mean_absolute_difference_in_changes_between_members_as_percent_of_their_mean_size": 11.9}, "r²SCAN against HSE06": {"on_each_member's_sign": {"agree": 4, "disagree": 0}, "on_each_pair's_order": {"agree": 5, "disagree": 0, "too_close_to_tell": 1}, "mean_difference": 0.07, "mean_absolute_difference_as_percent_of_the_mean_size": 3.0, "mean_absolute_difference_in_changes_between_members_as_percent_of_their_mean_size": 9.7}}}, {"quantity": "the reverse barrier, in eV", "methods_and_checks": ["Plane-wave PAW DFT, with waves that fade out about a cutoff of 510 eV and end at 561, the one k-point (¼, ¼, ¼) and 0.01 eV of Gaussian smearing. A learned potential proposed each route, and r²SCAN and HSE06 each relaxed its ends and its elastic band, unless a member's note says otherwise. The other hybrids are single points on HSE06's path, and the other functionals on r²SCAN's. Each member has its own lowest route, so the partner atoms can differ, as well as what the series changes. A route has a start and an end. Each is this route's own local minimum, with the reactants or the products side by side, and their lowest form can lie well under it. In this stack r²SCAN has rVV10 and HSE06 has D3(BJ), and the others have no dispersion. Against 10 measured activation energies of H₂'s reaction with dangling bonds and of the H's loss, with zero-point terms, HSE06 was 0.35 eV off on average (16% of their size). That missed our marks, but beat predicting no change between like cases. The others' mean misses were: HISS 0.36 eV (17%), r²SCAN 0.39 eV (18%). At the Si and Ge of a channel, its barriers counted from H₂ in the gas were on average 0.33 eV too low (21%), and its energies to free an H atom 0.48 eV too high (18%). Some of the measured barriers count from H₂ dissolved in the oxide, which could move that first error by 0.1 eV (6%) either way. Those are all in Si, SiGe, SiC or SiO₂, and no other material's, passivant's or step's energy was checked."], "members": [{"member": "at a depth of 1.7 Å (O147, which was bonded to three Al)", "note": "In HSE06 and r²SCAN an atom over 5 Å away moves by over 0.4 Å between the ends, so the energies may include a change in the stack itself.", "HSE06": 1.21, "HISS": 1.29, "r²SCAN": 1.04}, {"member": "at a depth of 2.1 Å (O201, which was bonded to three Al)", "note": "In HSE06 and r²SCAN an atom over 5 Å away moves by over 0.4 Å between the ends, so the energies may include a change in the stack itself. In r²SCAN the program warned that an end may lie above its minimum, which would make the barrier from it too low. In r²SCAN the end lies under 0.03 eV below the top, and so is hardly a minimum. In r²SCAN the path dips at least 0.07 eV under its start on that side of the top, so the barrier from that dip is higher. In r²SCAN another route's start, with the reactants placed otherwise, lies 0.19 eV under this one's, so the barrier from there is that much higher. The two paths differ in whether Al77–O186 changes, so some of the functionals' spread may come from that.", "HSE06": 0.06, "HISS": 0.06, "r²SCAN": 0.0}, {"member": "at a depth of 3.2 Å (O191, which was bonded to four Al)", "note": "In HSE06 and r²SCAN the program warned that an end may lie above its minimum, which would make the barrier from it too low. In HSE06 and r²SCAN an atom over 5 Å away moves by over 0.4 Å between the ends, so the energies may include a change in the stack itself. In HSE06 and r²SCAN the top still has the end's bonds unstretched. They change between other images, where a top of their own wasn't climbed, and could be higher. In HSE06 the path dips at least 0.07 eV under its end on that side of the top, so the barrier from that dip is higher.", "HSE06": 0.6, "HISS": 0.69, "r²SCAN": 0.61}, {"member": "at a depth of 5.8 Å (O164, which was bonded to four Al)", "note": "The two paths differ in whether Al93–O124 changes, so some of the functionals' spread may come from that.", "HSE06": 0.13, "HISS": 0.16, "r²SCAN": 0.05}], "agreement": {"margin": 0.05, "all methods": {"on_each_member's_sign": {"agree": 2, "disagree": 0, "too_close_to_tell": 2}, "on_each_pair's_order": {"agree": 5, "disagree": 0, "too_close_to_tell": 1}}, "HISS against HSE06": {"on_each_member's_sign": {"agree": 4, "disagree": 0}, "on_each_pair's_order": {"agree": 6, "disagree": 0}, "mean_difference": 0.05, "mean_absolute_difference_as_percent_of_the_mean_size": 10.0, "mean_absolute_difference_in_changes_between_members_as_percent_of_their_mean_size": 8.2}, "r²SCAN against HSE06": {"on_each_member's_sign": {"agree": 2, "disagree": 0, "too_close_to_tell": 2}, "on_each_pair's_order": {"agree": 5, "disagree": 0, "too_close_to_tell": 1}, "mean_difference": -0.075, "mean_absolute_difference_as_percent_of_the_mean_size": 16.0, "mean_absolute_difference_in_changes_between_members_as_percent_of_their_mean_size": 14.3}}}, {"quantity": "the reaction energy, in eV", "methods_and_checks": ["Plane-wave PAW DFT, with waves that fade out about a cutoff of 510 eV and end at 561, the one k-point (¼, ¼, ¼) and 0.01 eV of Gaussian smearing. A learned potential proposed each route, and r²SCAN and HSE06 each relaxed its ends and its elastic band, unless a member's note says otherwise. The other hybrids are single points on HSE06's path, and the other functionals on r²SCAN's. Each member has its own lowest route, so the partner atoms can differ, as well as what the series changes. A route has a start and an end. Each is this route's own local minimum, with the reactants or the products side by side, and their lowest form can lie well under it. In this stack r²SCAN has rVV10 and HSE06 has D3(BJ), and the others have no dispersion. Against 10 measured activation energies of H₂'s reaction with dangling bonds and of the H's loss, with zero-point terms, HSE06 was 0.35 eV off on average (16% of their size). That missed our marks, but beat predicting no change between like cases. The others' mean misses were: HISS 0.36 eV (17%), r²SCAN 0.39 eV (18%). At the Si and Ge of a channel, its barriers counted from H₂ in the gas were on average 0.33 eV too low (21%), and its energies to free an H atom 0.48 eV too high (18%). Some of the measured barriers count from H₂ dissolved in the oxide, which could move that first error by 0.1 eV (6%) either way. Those are all in Si, SiGe, SiC or SiO₂, and no other material's, passivant's or step's energy was checked."], "members": [{"member": "at a depth of 1.7 Å (O147, which was bonded to three Al)", "note": "In HSE06 and r²SCAN an atom over 5 Å away moves by over 0.4 Å between the ends, so the energies may include a change in the stack itself.", "HSE06": 0.28, "HISS": 0.31, "r²SCAN": 0.49}, {"member": "at a depth of 2.1 Å (O201, which was bonded to three Al)", "note": "In HSE06 and r²SCAN an atom over 5 Å away moves by over 0.4 Å between the ends, so the energies may include a change in the stack itself. In r²SCAN the program warned that an end may lie above its minimum, which would make the barrier from it too low. In r²SCAN the end lies under 0.03 eV below the top, and so is hardly a minimum. In r²SCAN the path dips at least 0.07 eV under its start on that side of the top, so the barrier from that dip is higher. In r²SCAN another route's start, with the reactants placed otherwise, lies 0.19 eV under this one's, so the barrier from there is that much higher. The two paths differ in whether Al77–O186 changes, so some of the functionals' spread may come from that.", "HSE06": 2.24, "HISS": 2.54, "r²SCAN": 2.3}, {"member": "at a depth of 3.2 Å (O191, which was bonded to four Al)", "note": "In HSE06 and r²SCAN the program warned that an end may lie above its minimum, which would make the barrier from it too low. In HSE06 and r²SCAN an atom over 5 Å away moves by over 0.4 Å between the ends, so the energies may include a change in the stack itself. In HSE06 and r²SCAN the top still has the end's bonds unstretched. They change between other images, where a top of their own wasn't climbed, and could be higher. In HSE06 the path dips at least 0.07 eV under its end on that side of the top, so the barrier from that dip is higher.", "HSE06": 2.23, "HISS": 2.4, "r²SCAN": 2.34}, {"member": "at a depth of 5.8 Å (O164, which was bonded to four Al)", "note": "The two paths differ in whether Al93–O124 changes, so some of the functionals' spread may come from that.", "HSE06": 2.66, "HISS": 2.85, "r²SCAN": 2.83}], "agreement": {"margin": 0.05, "all methods": {"on_each_member's_sign": {"agree": 4, "disagree": 0}, "on_each_pair's_order": {"agree": 5, "disagree": 0, "too_close_to_tell": 1}}, "HISS against HSE06": {"on_each_member's_sign": {"agree": 4, "disagree": 0}, "on_each_pair's_order": {"agree": 5, "disagree": 0, "too_close_to_tell": 1}, "mean_difference": 0.172, "mean_absolute_difference_as_percent_of_the_mean_size": 9.3, "mean_absolute_difference_in_changes_between_members_as_percent_of_their_mean_size": 11.6}, "r²SCAN against HSE06": {"on_each_member's_sign": {"agree": 4, "disagree": 0}, "on_each_pair's_order": {"agree": 5, "disagree": 0, "too_close_to_tell": 1}, "mean_difference": 0.137, "mean_absolute_difference_as_percent_of_the_mean_size": 7.4, "mean_absolute_difference_in_changes_between_members_as_percent_of_their_mean_size": 7.1}}}]}